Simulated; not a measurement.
{"formula": "KZnPuS3", "space_group": "Cmcm", "property": "relaxed structure and formation energy", "method": {"name": "r²SCAN+rVV10", "program": "dft", "known_error": "On compounds of Pa to Cm in our tests, with or without rVV10, it missed over 50 measured formation enthalpies by 0.07 to 0.08 eV per atom and 147 volumes by 2.2% on average."}, "notes": ["A learned potential took the relaxation's first steps, and DFT finished it. No distortion of lower symmetry was looked for, except any that an order of spins or orbitals brings, so the crystal may be unstable against one.", "The values with spin–orbit coupling rest on a further run, with no atom moved and the spins started along c. All the others leave it out. With Pa to Cm we haven't tested the coupling's effect on the formation energy against measurement, and it can differ much between functionals and between programs.", "The hull is built from a list of measured and predicted phases of these elements, in the same method. Most of those were relaxed by a learned potential and then loosely by DFT, which in a few left the potential's cell as it was.", "In our tests the cohesive energies of Th to Cm missed by up to 1 eV per atom.", "The density takes Pu's mass number as 244.", "A label such as S1 counts that element's sites, in the structure's order.", "Our list of phases has no other structure of this formula, so none was compared.", "A partly filled 5f shell has several states in r²SCAN, and a calculation can end in one that is up to 0.1 eV per atom above the lowest, with another gap and another ranking of the magnetic orders.", "The moments on plutonium are the spins alone, without the orbital moment, which opposes the spin and is usually as large or larger. The real moments on plutonium, and their order, may be quite different, or they may vanish. With five 5f electrons plutonium's real moment is about 1 μB at most, and with six it is zero, so a larger spin here doesn't mean a larger real moment.", "Plutonium has no stable isotope, so this crystal is radioactive.", "r²SCAN+rVV10 can choose the wrong magnetic order, or give one to a crystal that really has none."], "caution": "Some of these results are doubtful; see the notes after them.", "values": {"formation_energy_eV_per_atom": -1.606, "energy_above_hull_meV_per_atom": 33, "cohesive_energy_eV_per_atom": 4.2, "band_gap_eV": 0.54, "gap_is_direct": false, "least_direct_gap_eV": 0.65, "density_g_per_cm3": 4.93, "volume_Å3_per_atom": 24.98, "magnetic_order": "ferromagnetic", "kind_of_order_is_decided_in_this_method": false, "net_moment_μB_per_formula_unit": 5.0, "formation_energy_with_spin_orbit_eV_per_atom": -1.591, "band_gap_with_spin_orbit_eV": 0.46, "dimensions_of_bonding": 3, "is_polar": false, "nearest_neighbours_Å": {"Zn–S": 2.29, "Pu–S": 2.78, "K–S": 3.21}, "neighbours": {"K": "8 S (2 at 3.21, 4 at 3.30 and 2 at 3.82 Å) and 2 Zn at 3.61 Å [1 more S at 4.37 Å]", "Zn": "4 S (2 at 2.29 and 2 at 2.44 Å) [ZnS₄ tetrahedron, angles 108 to 115°]", "Pu": "6 S (4 at 2.78 and 2 at 2.84 Å) [PuS₆ octahedron, angles 86 to 94°]", "S1": "2 Zn at 2.44 Å (111° apart), 2 Pu at 2.84 Å and 2 K at 3.21 Å", "S2": "1 Zn at 2.29 Å, 2 Pu at 2.78 Å and 3 K (2 at 3.30 and 1 at 3.82 Å)"}, "shortest_distances_of_other_pairs_Å": {"Zn–Pu": 3.42}, "lowest_mixture_of_other_formulas": [{"formula": "KPuS2", "space_group": "R-3m", "share_of_atoms": 0.667, "formation_energy_eV_per_atom": -1.972, "structure_is_by_analogy": true}, {"formula": "ZnS", "space_group": "F-43m", "share_of_atoms": 0.333, "formation_energy_eV_per_atom": -0.973, "structure_is_from": "the Materials Project"}], "energy_above_that_mixture_meV_per_atom": 33}, "structure": {"cell": {"a": 4.032, "b": 13.737, "c": 10.824}, "sites": [["K", "4c", 0, 0.2563, 0.25], ["Zn", "4c", 0, 0.5385, 0.25], ["Pu", "4a", 0, 0, 0], ["S", "4c", 0, 0.9382, 0.25], ["S", "8f", 0, 0.372, 0.5714]], "relaxed_in": "r²SCAN+rVV10", "before_relaxation": {"source": "a calculated one from the Alexandria database", "space_group": "Cmcm", "cell": {"a": 4.055, "b": 14.236, "c": 10.709}, "sites": [["K", "4c", 0, 0.255, 0.25], ["Zn", "4c", 0, 0.5346, 0.25], ["Pu", "4a", 0, 0, 0], ["S", "4c", 0, 0.9378, 0.25], ["S", "8f", 0, 0.3775, 0.568]]}}, "notes_on_the_results": {"notes": ["Through its 4 S, Zn shares edges with 4 Pu, and corners with 2 Zn (Zn–S–Zn 111°). Through its 6 S, Pu shares edges with 4 Zn and 2 Pu, and corners with 2 Pu (Pu–S–Pu 145°). That count leaves out K.", "The formation energy is relative to bcc K, hcp Zn, distorted δ-Pu (not its usual form, antiferromagnetic in r²SCAN+rVV10, unlike the real metal) and orthorhombic S₈.", "The magnetic order is undecided, since the lowest states are too close to rank with confidence.", "The band gap is indirect, from Γ to the zone-boundary point k = (0.5, 0.5, 0). Both edges of the gap belong to the majority spin. The least direct gap within one spin lies at the zone-boundary point k = (0.5, 0.5, 0). r²SCAN puts the filled 5f levels of plutonium too high and the empty ones too low, so the real gap may be much wider than r²SCAN's. Here k is in the reciprocal axes of the conventional cell.", "Spin–orbit coupling changes the gap by at most a third, and on average narrows the direct gaps by under a third of the least one, so the bands are taken not to be inverted by it."]}, "run_times": {"relaxation_and_ground_state": ["The learned potential PET-OMat, first guess at the structure, which DFT may not use (12 atoms): 11 s on 4 vCPUs (AMD EPYC).", "r²SCAN+rVV10 single point, 4 runs (12 atoms, 48 k-points, spin-polarised): from 85 s (light settings) to 2.2 min on 4 vCPUs (Intel Xeon), summing to 7.2 min.", "r²SCAN+rVV10 single point, 14 runs (spin-polarised): from 21 s (24 atoms, 24 k-points, light settings) to 4.2 min (48 atoms, 32 k-points, light settings) on 16 vCPUs (Intel Xeon), summing to 17 min.", "r²SCAN+rVV10 relaxation (12 atoms, 80 k-points, spin-polarised, 8 steps): 3.5 min on 16 vCPUs (Intel Xeon).", "r²SCAN+rVV10 single point with band energies, 4 runs (12 atoms, spin-polarised): from 38 s (48 k-points, bands at 16 k-points) to 73 s (160 k-points, bands at 15 k-points) on 16 vCPUs (Intel Xeon), summing to 4.2 min.", "r²SCAN+rVV10+SOC single point with band energies, 2 runs (12 atoms, 48 k-points): 3.5 min (bands at 16 k-points) and 8.3 min (with a search for the band edges over many further k-points) on 16 vCPUs (Intel Xeon).", "Together these used 10 vCPU-hours."]}}